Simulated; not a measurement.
{"formula": "Na3MoF6", "space_group": "P2_1/c", "property": "band gap", "method": {"name": "HSE06, without phonons or spin–orbit coupling", "program": "dft", "known_error": "In our one test on a magnet of a 4d or 5d metal HSE06's gap was about 2 eV wider than the measured one, and in 44 magnetic insulators of 3d metals it missed by 0.7 eV on average."}, "notes": ["The least direct gap is taken within one spin.", "Excitations within a partly filled d shell can absorb light far below this gap.", "An atomic sphere holds only a third to three quarters of a 4d or 5d ion's spin.", "Coordinates of k are in the reciprocal axes of the conventional cell.", "The remaining notes are on the crystal's structure and ground state.", "The gap in r²SCAN+U may be too narrow, but a U on Mo or W can also open a gap in a crystal that is really a metal.", "r²SCAN+U can choose the wrong magnetic order, or give one to a crystal that really has none."], "caution": "The crystal's structure or ground state is in some doubt; see the notes after the results.", "values": {"band_gap_eV": 4.45, "gap_type": "indirect, but nearly direct", "valence_top_at": "zone-boundary point k = (0.5, 0, 0)", "conduction_bottom_at": "Γ", "least_direct_gap_eV": 4.47, "least_direct_gap_at": "Γ", "sizes_of_the_largest_moments_within_atomic_spheres_μB": {"Mo": 1.74}}, "structure": {"cell": {"a": 5.575, "b": 5.822, "c": 9.706, "beta": 123.6}, "sites": [["Na", "2a", 0, 0, 0], ["Na", "4e", 0.2198, 0.061, 0.7396], ["Mo", "2d", 0.5, 0, 0.5], ["F", "4e", 0.1386, 0.1807, 0.4422], ["F", "4e", 0.2421, 0.7101, 0.4181], ["F", "4e", 0.3978, 0.0721, 0.2645]], "relaxed_in": "r²SCAN+U (U = 2.7 eV on Mo)", "starting_structure": "a calculated one from the Alexandria database"}, "ground_state": {"method": "r²SCAN+U", "program": "dft", "energy_above_hull_meV_per_atom": 0, "band_gap_eV": 4.38, "magnetic_order": "ferromagnetic", "kind_of_order_is_decided_in_this_method": false}, "notes_on_the_results": {"notes": ["Both edges belong to the majority spin.", "The remaining notes are on the crystal's structure and ground state.", "Learned potentials relaxed some other structures of this formula and put them higher, and DFT didn't calculate them, so one may still be lower.", "The magnetic order is undecided, since the lowest states are too close to rank with confidence.", "The gap depends on the order: in r²SCAN+U and on the same k-points, another state, with opposed spins and no net moment, has a gap that is 0.15 eV wider."]}, "run_times": {"this_property": ["HSE06 single point with band energies (20 atoms, 24 k-points, bands at 5 k-points, spin-polarised): 31 s on 16 vCPUs (AMD EPYC).", "PBEsol+U single point (20 atoms, 12 k-points, spin-polarised): 13 s on 4 vCPUs (Intel Xeon).", "HSE06 single point (20 atoms, 24 k-points, spin-polarised): 20 s on 16 vCPUs (AMD EPYC).", "Together these used 14 vCPU-minutes."]}}